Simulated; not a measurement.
{"formula": "UNb2O7", "space_group": "Cmcm", "property": "magnetic ground state among collinear orders", "method": {"name": "r²SCAN+U (U = 1 eV on uranium)", "program": "dft", "known_error": "On oxides and halides of Ce and uranium we have tested it on only two measured magnets, which are too few to give its error."}, "notes": ["The moments are spins alone, and a site's is that within a sphere whose radius is about 0.4 of its atom's shortest bond.", "The values with spin–orbit coupling rest on a further run, with no atom moved and the spins started along c. All the others leave it out.", "The polarisation is averaged over about 0.1 eV.", "The moments on uranium are the spins alone, without the orbital moment, which opposes the spin and is usually as large or larger. The real moments on uranium, and their order, may be quite different, or they may vanish."], "caution": "Some of these results are doubtful; see the notes after them.", "structure": {"cell": {"a": 3.809, "b": 21.263, "c": 6.447}, "sites": [["U", "4c", 0, 0.1439, 0.25], ["Nb", "4c", 0, 0.336, 0.25], ["Nb", "4c", 0, 0.9763, 0.25], ["O", "4c", 0, 0.2514, 0.25], ["O", "4c", 0, 0.4529, 0.25], ["O", "4c", 0, 0.8639, 0.25], ["O", "8f", 0, 0.051, 0.0638], ["O", "8f", 0, 0.3472, 0.5506]], "relaxed_in": "r²SCAN+U (U = 1 eV on uranium)", "starting_structure": "a measured one from the Crystallography Open Database"}, "values": {"magnetic_order": "ferromagnetic", "kind_of_order_is_decided_in_this_method": false, "net_moment_μB_per_formula_unit": 2.0, "magnetisation_T": 0.18, "site_moments_μB": {"U": 1.66}, "spin_polarisation_at_fermi_level_percent": 50, "whole_band_gap_of_the_insulating_spin_eV": 2.75, "with_spin_orbit": {"sizes_of_spin_moments_μB": {"U": 1.53}, "net_spin_moment_μB_per_formula_unit": 1.87}, "without_it_on_the_same_k_points": {"sizes_of_spin_moments_μB": {"U": 1.66}, "net_spin_moment_μB_per_formula_unit": 2.0}, "list_of_orders": [{"order": "spins opposed in none of the U–U pairs at 3.81 Å, half at 5.86 Å and half at 6.92 Å", "energy_meV_per_magnetic_atom": -1.0}, {"order": "parallel spins", "energy_meV_per_magnetic_atom": 0}, {"order": "spins opposed in none of the U–U pairs at 3.81 Å, none at 5.86 Å and all at 6.92 Å", "energy_meV_per_magnetic_atom": 0.1}, {"order": "spins opposed in none of the U–U pairs at 3.81 Å, all at 5.86 Å and all at 6.92 Å", "energy_meV_per_magnetic_atom": 0.8}, {"order": "spins opposed in all of the U–U pairs at 3.81 Å, half at 5.86 Å and none at 6.92 Å", "energy_meV_per_magnetic_atom": 1.3}]}, "ground_state": {"method": "r²SCAN+U", "program": "dft", "energy_above_hull_meV_per_atom": 0}, "notes_on_the_results": {"notes": ["By their coarse meshes of k-points, the list's energies can be several meV off.", "The magnetic order is undecided, since the lowest states are too close to rank with confidence. One of them has opposed spins and no net moment, and the values are for another.", "No state is clearly lower than this one, of those found from 15 collinear starts. The list's distances and energies, per U, are from rougher runs with fewer k-points, on the structure relaxed from parallel spins. With the full k-points, and relaxed only where that promised a gain, the best other state lies 0.7 meV per U lower. That is so slight that parallel spins are shown by convention. The gap depends on the order: in r²SCAN+U and on the same k-points, another state, with opposed spins and no net moment, has a gap of 0.35 eV. The list leaves out further states, from +1.4 up.", "The electrons with a U may settle in several states, and this is the lowest that a search found in this cell.", "It is a half-metal, with its gap in the minority spin. The polarisation's average reaches an edge of that gap, so the polarisation isn't a half-metal's 100% in the other spin, and the crystal may only be near one.", "The crystal comes out as a metal with its U, which suits insulators: a U favours moments, and an order of charges or orbitals that would open a gap can be missed."]}}